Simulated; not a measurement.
{"material": "GaN with Mg on 16.7% of the cation sites and Sn on 16.7% of the cation sites, stress-free", "series": ["GaN with 8 Mg on cation sites and 8 X on cation sites, in a cell of 48 formula units, stress-free: the element X changes", "GaN with 8 X on cation sites and 8 Sn on cation sites, in a cell of 48 formula units, stress-free: the element X changes", "GaN with n Mg on cation sites and n Sn on cation sites, in a cell of 48 formula units, stress-free: the number n changes"], "method": "Plane-wave PAW DFT in our DFT code, with static nuclei, in a neutral periodic cell of 48 formula units, Ga32Mg8Sn8N48. Structures were searched with the learned potential PET-MAD, which also proposed the steps, and relaxed on r²SCAN+rVV10's forces at the k-point (¼, ¼, ¼). Values in r²SCAN, PBEsol and LDA are each relaxed again in that functional, on its own lattice, and HSE06's are single points on the r²SCAN+rVV10 structures. Energies, gaps and charges are taken on four k-points that include Γ, after a search for lower electronic states, which also tries spin in the main method, and in the others if the gap is narrow. A gap is between the last filled and the first empty level there, a defect's included. The smooth cutoff is centred at 570 eV, or 510 eV in HSE06. The cell's size and c/a are free, and it keeps its hexagonal shape. The cations are in one fixed quasi-random arrangement. Coordinations are Hoppe's effective ones, with their weighted bond lengths. The dopants' and vacancies' sites aren't searched again in the reversed state, so it can differ in energy. Uniform reversal is a climbing elastic band on which the columns of atoms along c are held in step. The atoms are otherwise free. A barrier is its top over the starting state. That top wasn't tested for a second unstable direction, so a lower way may lie beside it. The polarisation is half the charge that a reversal moves along c, by Berry phases. Those phases, and the images' and the reversed state's energies, are at (¼, ¼, ¼). The steepest slope is the field along c at which the band's own path would run downhill throughout. Nothing is relaxed in a field, so it only estimates the intrinsic coercive field. Real films switch by nuclei and moving walls, at lower fields. The free path holds no atoms, and its barrier depends on the cell's size. It was searched with PET-MAD, on which its way between the saddles rests. The other methods have only the saddle that is highest in the main one.", "known_errors": ["The checks against measurements give mean differences, for r²SCAN+rVV10 unless another method is named. Our marks were set beforehand. A value's is in brackets, and changes between compositions or stresses have to be within 50% of their size, with 80% going the right way.", "The polarisation, against the remanent one of AlScN, AlBN, AlYN, AlGdN, GaScN and ZnMgO films: 7% off on 15 values (mark 10%); the changes are 37% off; 6 of 6 go the right way. This met our marks.", "The steepest slope of a uniform reversal's energy against its polarisation, in stress-free cells, against alloy films' coercive fields: 4.0 times as large on 9 values (mark 50%). This missed our marks. In clamped AlScN it's 6 times. Films switch by nuclei and moving walls.", "That slope's relative changes, against those of coercive fields: the changes are 39% off; 12 of 14 go the right way. This met our marks.", "Barriers have no measured values. Other dopants weren't checked, nor the effects of vacancies.", "VASP's r²SCAN+rVV10 differs by 1% on 6 barriers (of 228 meV per formula unit on average).", "In undoped crystals, on 24 barriers (of 409 meV per formula unit on average), the differences from the RPA are 3% for r²SCAN+rVV10, 4% for r²SCAN, 8% for PBEsol, 4% for LDA and 2% for HSE06.", "The free path is searched twice, the second time harder, and the lower sound one is kept. ", "Our DFT code warns that the Berry phases' mesh is coarse, but 2×2×4 k-points changed 7 polarisations by 0.2% at most.", "Another quasi-random arrangement of the dopants changed 12 uniform barriers by 4% on average, and 19 meV per formula unit at most."], "starting_state": {"r²SCAN+rVV10": {"a_A": 3.259, "c_A": 5.271, "c_over_a": 1.617, "mean_u": 0.3786, "least_and_most_buckling_of_a_column_A": [0.53, 0.71], "volume_per_cation_site_A3": 24.24, "by_element": {"Ga": {"coordination": 3.9, "bond_A": 1.954, "bader_charge_e": 1.65}, "Mg": {"coordination": 4.0, "bond_A": 2.054, "bader_charge_e": 1.7}, "Sn": {"coordination": 4.0, "bond_A": 2.054, "bader_charge_e": 2.02}, "N": {"coordination": 3.9, "bond_A": 1.984, "bader_charge_e": -1.72}}}, "gap_eV": {"r²SCAN+rVV10": 1.13, "HSE06": 1.95}}, "uniform_reversal": {"by the layered hexagonal structure": {"motion": "Each buckled layer flattens, and buckles the other way.", "polarisation_uC_per_cm2": {"r²SCAN+rVV10": 126.2, "r²SCAN": 125.6, "PBEsol": 125.8, "LDA": 128.4}, "steepest_slope_as_a_field_there_and_back_MV_per_cm": {"r²SCAN+rVV10": [32.2, 32.1], "r²SCAN": [33.0, 32.6], "PBEsol": [31.2, 30.9], "LDA": [32.1, 31.9]}, "r²SCAN+rVV10": {"anions'_mean_travel_against_the_cations_A": 1.28, "effective_charge_of_an_anion_over_that_travel_e": -2.98, "images": {"charge_switched_uC_per_cm2": [0.0, 7.1, 17.8, 34.1, 58.3, 89.6, 124.8, 161.4, 193.6, 218.1, 234.5, 245.1, 252.4], "largest_force_left_eV_per_A": 0.08}}, "top": {"r²SCAN+rVV10": {"a_A": 3.409, "c_A": 4.651, "c_over_a": 1.364, "mean_u": 0.4992, "least_and_most_buckling_of_a_column_A": [0.0, 0.01], "volume_per_cation_site_A3": 23.41, "by_element": {"Ga": {"coordination": 3.7, "bond_A": 1.966, "bader_charge_e": 1.69}, "Mg": {"coordination": 4.2, "bond_A": 2.098, "bader_charge_e": 1.71}, "Sn": {"coordination": 4.5, "bond_A": 2.091, "bader_charge_e": 2.12}, "N": {"coordination": 3.9, "bond_A": 2.006, "bader_charge_e": -1.76}}}, "gap_eV": {"r²SCAN+rVV10": 0.97, "HSE06": 1.74}}}}, "r²SCAN+rVV10_structure_at_the_top_by_the_layered_hexagonal_structure": {"cell_A": [[10.228, 0.0, 0.0], [0.0, 11.811, 0.0], [0.0, 0.0, 9.301]], "fractional_positions": {"Ga": "0.9986 0.0073 0.9702; 0.1673 0.2460 0.9727; 0.0025 0.1628 0.2258; 0.9910 0.0005 0.4691; 0.1652 0.2456 0.4676; 0.0003 0.1684 0.7144; 0.1611 0.4096 0.7153; 0.9936 0.6710 0.2166; 0.1677 0.9299 0.2216; 0.9966 0.4991 0.4699; 0.9908 0.6674 0.7222; 0.1662 0.9299 0.7181; 0.3322 0.1637 0.2291; 0.5012 0.4097 0.2243; 0.5030 0.2451 0.4825; 0.3335 0.4962 0.9590; 0.5050 0.7500 0.9473; 0.5004 0.9230 0.2110; 0.5111 0.7573 0.4922; 0.5017 0.9201 0.7284; 0.8346 0.2439 0.9638; 0.6651 0.1611 0.2206; 0.6693 0.9954 0.4719; 0.8313 0.2421 0.4768; 0.6698 0.1612 0.7208; 0.8335 0.4127 0.7156; 0.6619 0.5001 0.9504; 0.8333 0.9231 0.1994; 0.6687 0.5015 0.4896; 0.8303 0.7579 0.4770; 0.6757 0.6697 0.7242; 0.8349 0.9222 0.7398", "Mg": "0.1675 0.4096 0.2236; 0.3364 0.0000 0.9650; 0.3405 0.0015 0.4741; 0.3304 0.1641 0.7113; 0.5027 0.4142 0.7165; 0.3351 0.6667 0.7196; 0.6666 0.9984 0.9681; 0.8307 0.7563 0.9630", "Sn": "0.0021 0.4955 0.9691; 0.1653 0.7582 0.9599; 0.1599 0.7564 0.4784; 0.4986 0.2495 0.9585; 0.3385 0.6673 0.2181; 0.3333 0.4935 0.4804; 0.8284 0.4102 0.2252; 0.6686 0.6687 0.2154", "N": "0.9975 0.0017 0.2194; 0.1638 0.2399 0.2260; 0.9969 0.1647 0.4725; 0.1531 0.4147 0.4673; 0.9996 0.0042 0.7193; 0.1571 0.2519 0.7134; 0.0001 0.1717 0.9669; 0.1755 0.4117 0.9708; 0.9959 0.5077 0.2101; 0.1600 0.7529 0.2201; 0.9906 0.6613 0.4725; 0.1566 0.9245 0.4602; 0.9957 0.4990 0.7284; 0.1552 0.7560 0.7180; 0.9988 0.6664 0.9652; 0.1595 0.9252 0.9785; 0.3368 0.9996 0.2225; 0.5019 0.2485 0.2128; 0.3360 0.1780 0.4636; 0.5121 0.4117 0.4717; 0.3334 0.9915 0.7158; 0.5116 0.2434 0.7263; 0.3262 0.1698 0.9757; 0.4981 0.4253 0.9680; 0.3417 0.4953 0.2307; 0.5020 0.7600 0.2214; 0.3395 0.6728 0.4637; 0.5109 0.9133 0.4742; 0.3210 0.4947 0.7084; 0.5125 0.7474 0.7184; 0.3363 0.6616 0.9745; 0.5012 0.9058 0.9637; 0.6670 0.9986 0.2223; 0.8347 0.2395 0.2264; 0.6661 0.1640 0.4642; 0.8334 0.4154 0.4648; 0.6709 0.0002 0.7164; 0.8325 0.2506 0.7134; 0.6742 0.1699 0.9761; 0.8242 0.4107 0.9756; 0.6584 0.4958 0.2212; 0.8395 0.7580 0.2240; 0.6697 0.6648 0.4606; 0.8337 0.9173 0.4698; 0.6792 0.5058 0.7185; 0.8334 0.7542 0.7146; 0.6625 0.6603 0.9772; 0.8432 0.9236 0.9679"}}, "run_times": ["one route's r²SCAN+rVV10 relaxations and elastic bands in our DFT code, with starts and steps from PET-MAD (96 atoms): 684 s on 8 vCPUs (AMD EPYC 9755).", "a search for paths with PET-MAD, and its r²SCAN+rVV10 saddles in our DFT code, 2 runs (96 atoms): 2,647 to 5,415 s each on 16 vCPUs (AMD EPYC 9755, Intel Xeon 6975P-C).", "r²SCAN+rVV10 single points in our DFT code, with a search for lower electronic states and Bader charges (96 atoms): 997 s on 8 vCPUs (AMD EPYC 9755).", "the phases, bands and saddle relaxed again in r²SCAN, in our DFT code, with steps from PET-MAD (96 atoms): 868 s on 8 vCPUs (AMD EPYC 9755).", "r²SCAN single points in our DFT code, with a search for lower electronic states (96 atoms): 194 s on 8 vCPUs (AMD EPYC 9755).", "the phases, bands and saddle relaxed again in PBEsol, in our DFT code, with steps from PET-MAD (96 atoms): 418 s on 8 vCPUs (AMD EPYC 9755).", "PBEsol single points in our DFT code, with a search for lower electronic states (96 atoms): 444 s on 8 vCPUs (AMD EPYC 9755).", "the phases, bands and saddle relaxed again in LDA, in our DFT code, with steps from PET-MAD (96 atoms): 629 s on 8 vCPUs (AMD EPYC 9755).", "LDA single points in our DFT code, with a search for lower electronic states (96 atoms): 137 s on 8 vCPUs (AMD EPYC 9755).", "HSE06 single points in our DFT code, with a search for lower electronic states (96 atoms): 132 s on one H100.", "r²SCAN+rVV10 single points in our DFT code, with a search for lower electronic states and Berry phases (96 atoms): 234 s on 8 vCPUs (AMD EPYC 9755).", "r²SCAN single points in our DFT code, with a search for lower electronic states and Berry phases (96 atoms): 284 s on 8 vCPUs (AMD EPYC 9755).", "PBEsol single points in our DFT code, with a search for lower electronic states and Berry phases (96 atoms): 150 s on 8 vCPUs (AMD EPYC 9755).", "LDA single points in our DFT code, with a search for lower electronic states and Berry phases (96 atoms): 156 s on 8 vCPUs (AMD EPYC 9755)."]}